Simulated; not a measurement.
{"formula": "Li2C5O5·2H2O", "space_group": "C2/c", "property": "relaxed structure and formation energy", "method": {"name": "r²SCAN+rVV10", "program": "dft", "known_error": "On molecular and organic crystals with hydrogen in our tests, none with a Hubbard U, it put 14 formation energies 0.1 eV per atom below their measured enthalpies, and made volumes 5% too small, on average. Its competing phases and elements may have used any of our builds. Put on one zero, their energies agreed within 0.13 meV per atom in nine of ten, but about one magnetic run in fifty ended in another state."}, "notes": ["The hull is built from a list of measured and predicted phases of these elements, in the same method. Most of those were relaxed by a learned potential and then loosely by DFT, which in a few left the potential's cell as it was.", "The formation energy leaves out zero-point energy, which matters with so much hydrogen.", "A label such as H1 counts that element's sites, in the structure's order.", "The formation energy is relative to bcc Li, H₂ molecules, graphite and O₂ molecules.", "Our list of phases has no other structure of this formula, so none was compared.", "The gap in r²SCAN+rVV10 is typically 20 to 30% too narrow, by our tests."], "structure": {"cell": {"a": 14.863, "b": 7.564, "c": 6.38, "beta": 105.79}, "sites": [["Li", "8f", 0.112, 0.0584, 0.3128], ["H", "8f", 0.1983, 0.1389, 0.6865], ["H", "8f", 0.2435, 0.0388, 0.1328], ["C", "4e", 0, 0.7395, 0.25], ["C", "8f", 0.0513, 0.441, 0.275], ["C", "8f", 0.0827, 0.374, 0.791], ["O", "4e", 0, 0.9056, 0.25], ["O", "8f", 0.1024, 0.3091, 0.2988], ["O", "8f", 0.1654, 0.3239, 0.8317], ["O", "8f", 0.1835, 0.0242, 0.6151]], "relaxed_in": "r²SCAN+rVV10", "before_relaxation": {"source": "a measured one from the Crystallography Open Database", "space_group": "C2/c", "cell": {"a": 15.106, "b": 7.539, "c": 6.609, "beta": 106.2}, "sites": [["Li", "8f", 0.1126, 0.0483, 0.3087], ["H", "8f", 0.192, 0.139, 0.687], ["H", "8f", 0.228, 0.026, 0.145], ["C", "4e", 0, 0.731, 0.25], ["C", "8f", 0.0507, 0.4337, 0.2724], ["C", "8f", 0.0812, 0.3806, 0.7871], ["O", "4e", 0, 0.8992, 0.25], ["O", "8f", 0.1007, 0.3014, 0.2932], ["O", "8f", 0.1623, 0.3283, 0.8235], ["O", "8f", 0.1838, 0.0256, 0.6108]]}}, "values": {"formation_energy_eV_per_atom": -1.103, "energy_above_hull_meV_per_atom": 177, "cohesive_energy_eV_per_atom": 5.05, "band_gap_eV": 1.87, "gap_is_direct": false, "least_direct_gap_eV": 1.89, "density_g_per_cm3": 1.83, "volume_Å3_per_atom": 9.59, "magnetic_order": "none", "dimensions_of_bonding": 2, "is_polar": false, "nearest_neighbours_Å": {"H–O": 0.98, "C–O": 1.24, "Li–O": 1.9}, "neighbours": {"Li": "4 O at 1.90 to 1.98 Å [LiO₄ tetrahedron, angles 101 to 122°]", "H1": "1 O at 0.98 Å, facing 1 O at 1.82 Å (O–H···O 150°)", "H2": "1 O at 0.99 Å, facing 1 O at 1.67 Å (O–H···O 170°)", "C1, C2 and C3": "1 O at 1.24 to 1.26 Å and 2 C at 1.46 to 1.47 Å", "O1": "1 C at 1.26 Å and 2 Li at 1.98 Å", "O2": "1 C at 1.24 Å and 1 Li at 1.90 Å", "O3": "1 C at 1.24 Å", "O4": "2 H at 0.98 and 0.99 Å (107° apart) and 2 Li at 1.95 and 1.96 Å (Li–O–Li 116°)"}, "shortest_distances_of_other_pairs_Å": {"Li–Li": 3.21}, "lowest_mixture_of_other_formulas": [{"formula": "LiHCO3", "space_group": "P-1", "share_of_atoms": 0.667, "formation_energy_eV_per_atom": -1.654, "structure_is_by_analogy": true}, {"formula": "H2O", "space_group": "R-3", "share_of_atoms": 0.167, "formation_energy_eV_per_atom": -1.067, "structure_is_from": "the Materials Project"}, {"formula": "C", "share_of_atoms": 0.167}], "energy_above_that_mixture_meV_per_atom": 177}, "measured": ["Measured at 293 K: a = 15.106 Å, b = 7.539 Å, c = 6.609 Å and β = 106.20° (Gonçalves et al., Acta Crystallographica C, 1996; COD 2004554). The relaxed volume is 4.5% smaller. In the measured cell, the relaxed fractional coordinates put every atom but H within 0.09 Å of its measured place, and every H within 0.29 Å. A measured place of H is often rough, above all where it was found with X-rays, which hardly see H and put it too near the atom that it is bonded to.", "Measured: volume 10.04 Å³/atom (293 K, diffraction)."], "notes_on_the_results": {"notes": ["DFT reaches this structure both by itself and after a learned potential has taken the relaxation's first steps. No distortion of lower symmetry was looked for, except any that an order of spins or orbitals brings, so the crystal may be unstable against one.", "Through its 4 O, Li shares corners with 3 Li (Li–O–Li 108 to 116°). That count leaves out C.", "The strongest bonds, judged by their lengths, form layers, and the shortest contact between those is H–O at 1.67 Å. Between atoms other than H it is O–O at 2.65 Å.", "The relaxed crystal is itself among the listed phases, and the Materials Project or the COD lists a sample in its space group.", "No moments survive from a start with parallel spins.", "The band gap is indirect, from Γ to the zone-boundary point k = (1, 0, 0). The least direct gap lies at Γ. Here k is in the reciprocal axes of the conventional cell."]}, "run_times": {"relaxation_and_ground_state": ["The learned potential PET-MAD, first guess at the structure, which DFT may not use (36 atoms): 16 s on 4 vCPUs (Intel Xeon).", "r²SCAN+rVV10 single point, 2 runs (36 atoms, 30 k-points, spin-polarised): 8 to 12 s each on 16 vCPUs (AMD EPYC).", "r²SCAN+rVV10 relaxation, 4 runs (36 atoms): from 11 s (30 k-points, 11 steps) to 16 s (120 k-points, 2 steps) on 16 vCPUs (AMD EPYC), summing to 54 s.", "r²SCAN+rVV10 single point with band energies, 2 runs (36 atoms, 30 k-points): 7 s (bands at 10 k-points) and 13 s (bands at 78 k-points) on 16 vCPUs (AMD EPYC).", "Together these used 26 vCPU-minutes."]}}